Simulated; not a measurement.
{"fragment": "CH2CH2I", "formula": "C2H4I", "covered_by": "dmpd*, 2 in the cell, or 1.3 a nm²", "abbreviations": {"dmpd": "2,4-dimethylpentadienyl, C7H11"}, "face": "Ru(0001)", "about": "Part of a network of reactions for the thermal atomic layer deposition of Ru on itself. The slab was cut from the crystal at rev-vdW-DF2's lattice (a = 2.711, c = 4.276 Å), and is 6.4 Å thick, with its lowest 50% of atoms held. In rev-vdW-DF2's tests of this slab with Cl, CO and an adatom, a finer k-mesh than the energies' moved an energy of adsorption by up to 0.01 eV (0.5%), a wider cell (where the site was the same) by 0.01 eV (0.6%), and more held layers by 0.07 eV (3.3%), where the percentages are of those energies' mean size.", "method": "Plane-wave PAW DFT in our DFT code. rev-vdW-DF2 made the structures and vibrations, from starts that learned potentials proposed, and r²SCAN+rVV10, optB88-vdW and RPBE are single points on those structures. optB88-vdW is close kin to rev-vdW-DF2, so their agreement shows little. RPBE has no dispersion, so it binds large fragments too weakly, to the slab and to each other. A star marks what is adsorbed. Energies are electronic, with no zero-point energy unless they say so. PET-MAD ran with D3 dispersion. The slab is Ru100, with its lowest 50 atoms held, in a cell of 1.59 nm² by 25 Å, with a dipole correction. Its k-mesh is 2×2 shifted for structures and 3×3 shifted for energies, which are extrapolated from a Gaussian smearing of 0.2 eV. Each energy had a search for lower electronic states. rev-vdW-DF2's also tested for a magnet, and the other methods have spin only where it found one. In a bond or a structure the slab's atoms are marked (s) and the layer's (l), and z is from the slab's highest atom under the layer alone. Atoms count as bonded within 1.22 times the sum of their covalent radii plus 0.1 Å, and hollows of different stacking aren't told apart. The layer's copies are spectators, and whatever the equation names is added to them. Every structure has that same count, which stay whole on the slab but are arranged anew, and its energy is taken against the layer alone, as its own search arranged it, which needn't be the lowest way. What is added can squeeze the spectators into the rest of a small cell, which can cost more than on a wide face at this coverage. Only a metal atom that is added, bare or in a complex, may bond to spectators, and not if one of its ligands is their like. Any other bond to one counts as another species, and so as another step. Whether such a layer would form, or last at a process's temperature, isn't tested here.", "the_layer_alone_in_rev-vdW-DF2": {"copies_by_their_bonds": {"C to 1 Ru (×3); C to 3 Ru (×2); H to 1 Ru": 2}}, "known_errors": ["Against 9 binding energies of H, O and small molecules on Ru, Rh and Ir, derived from measurements, the mean absolute error was 0.33 eV (29% of the mean size) in rev-vdW-DF2, 0.49 (43%) in r²SCAN+rVV10, 0.33 (29%) in optB88-vdW and 0.29 (25%) in RPBE. In rev-vdW-DF2, all of them were too strong. RPBE's error is mostly that of NH₃ and two alkanes, which it binds too weakly or not at all. In rev-vdW-DF2, 7 differences between them of over 0.2 eV (0.61 on average) were 25% off, and 100% had the right sign. So rev-vdW-DF2 missed our pass mark (0.2 eV and 25%, with differences under 50% off and 85% right in sign). Trends between faces are barely tested. No measured case had a halogen, a precursor or a large ligand, or was on Mo or a compound.", "That check is of clean faces. Among spectators only two values were checked, water's binding among O on Ru and CO's barrier to burning among O on Rh (with 0.44 of a layer, against the measured 0.5), and the mean absolute error was 0.18 eV (20% of the mean size) in rev-vdW-DF2, 0.33 (37%) in r²SCAN+rVV10, 0.18 (21%) in optB88-vdW and 0.27 (30%) in RPBE. These are too few for a pass.", "A lower arrangement may exist. A fragment that is no step's reactant has seldom had such a start.", "Of 161 random states and tops on covered faces, a search twice as long from another seed found one lower by over 0.1 eV for 29 (18%), by 1.12 eV at most, and only a higher one for 25. It found one for 1 of the 2 that had none.", "In 14 random cases with no spin in the narrower cells, VASP's r²SCAN+rVV10 gave the saddles' heights over their two ends within 0.008 eV of this program's on average (1.0% of their mean size), and 0.04 eV at worst."], "search": "The learned potential PET-MAD relaxed 69 starts, and then 32 changes to the lowest. Some were set aside, as it broke up (25 starts); a spectator broke up (2 starts). Another learned potential relaxed the lowest again. DFT relaxed 4 of the proposed structures.", "outcome": "No minimum was found in which it and the layer both stay whole, with no bond between them that would count as another species. In rev-vdW-DF2 the lowest of the starts that broke gave C2H4* + I*.", "run_times": ["a search for a fragment's layers with the learned potential PET-MAD (244 atoms): 5,777 s on 16 vCPUs (AMD EPYC).", "anneals by molecular dynamics, and relaxations with a learned potential, and not DFT (136 atoms): 109 s on one shared H100.", "relaxations with a learned potential, and not DFT, 2 runs (136 to 143 atoms): 1 to 3 s each on one shared H100.", "rev-vdW-DF2 relaxation of a slab in our DFT code, 8 runs (136 to 143 atoms): 282 to 3,948 s each on 16 vCPUs (AMD EPYC, Intel Xeon).", "rev-vdW-DF2 single point on a slab in our DFT code, with a search for lower electronic states, 3 runs (136 atoms): 92 to 1,024 s each on 16 vCPUs (AMD EPYC).", "a search for a fragment's poses with the learned potential PET-MAD (107 atoms): 1,117 s on 16 vCPUs (AMD EPYC).", "a search for a fragment's poses among spectators with the learned potential PET-MAD (143 atoms): 685 s on 16 vCPUs (Intel Xeon).", "r²SCAN+rVV10 single point on a slab in our DFT code, with a search for lower electronic states (136 atoms): 489 s on 16 vCPUs (AMD EPYC).", "optB88-vdW single point on a slab in our DFT code, with a search for lower electronic states (136 atoms): 145 s on 16 vCPUs (AMD EPYC).", "RPBE single point on a slab in our DFT code, with a search for lower electronic states (136 atoms): 117 s on 16 vCPUs (AMD EPYC)."]}